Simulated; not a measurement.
{"material": "amorphous SiO₂/largely crystalline HfO₂ with an oxide layer of 50% Ge and 50% Pm", "family": "dipole layers between amorphous silica and largely crystalline hafnia", "design": {"dopant": "Pm", "codopant": "Ge", "share": 50}, "added_cations_1e14_per_cm2": {"Ge": 3.63, "Pm": 3.63}, "method": "Learned potentials made this structure. NEP89 quenched the two films, and PET-MAD relaxed them, and then, with every mass set to 25 u, melted the middle of the stack at 5000 K, held it at 3200 K for 4.5 ps, cooled it to 1400 K in 9 ps and then to 100 K, and relaxed it. r²SCAN in our DFT code at 500 eV (PAW, Γ point, dipole correction) then relaxed it for up to 12 steps, towards 0.12 eV/Å. Atoms tagged 0 stayed where the potentials put them, and those tagged 2 moved as one body. The undoped stacks' and crystalline oxides' values were calculated beforehand in our DFT code, with the same PAW files. A threshold shift is the vacuum step of a blank, which is the same stack with a layer of HfO₂, less this stack's. The learned potential is poor for open 4f shells, so it melted La in place of Pm, and only the DFT relaxation tells the two apart. There Pm is trivalent, with its 4f electrons held in the core, so their levels are left out of the gap.", "check_against_measurements": "This method missed its check: for six elements, differences between mean shifts were 0.32 V off, where 0.25 was allowed and predicting no change gives 0.44. That supports a large change's direction, and not its size. The other quantities are unchecked. No measured shift was compared for Ge. No measured shift was compared for Pm.", "limits": "There is no silicon channel, gate metal or fixed charge, and the layer was put at the interface by hand. The potentials have no explicit long-range electrostatics. PET-MAD's energies favour large dipoles more than r²SCAN's do, so it probably exaggerates differences between layers. The slab's free faces can set its gap. The melt's height is fixed by an assumed volume for each oxide, which the added thickness mostly repeats.", "note": "This is one small glass. Its step scatters from glass to glass by 0.6 to 1.2 V, depending on the layer, so only the mean of many is a prediction. A state's shares are as our DFT code divides it among the atoms, and another division would give other shares.", "caution": "Some of these results are doubtful; see the notes after them.", "zero_of_the_shifts": "The blank only adds HfO₂ to HfO₂, which should shift nothing, yet its vacuum step lies 0.26 ± 0.05 V from that of the stack with no layer, for an unknown cause. So the zero of these shifts is unsure by about that much, and those from the blank were mostly more negative than the measured ones. This layer's mean shift is negative from the blank and positive from the stack with no layer, so the calculation doesn't show which way it moves a threshold.", "threshold_shift_of_all_cells_V": {"mean": -0.233, "standard_error": 0.072, "cells": 126, "mean_from_the_stack_with_no_layer": 0.036}, "r2SCAN": {"vacuum_step_hafnia_less_silica_eV": -1.158, "slab_gap_eV": 3.162, "highest_filled_state_shares": {"O": 0.93, "Si": 0.0, "Hf": 0.01, "Pm": 0.05, "Ge": 0.0}, "lowest_empty_state_shares": {"O": 0.55, "Si": 0.03, "Hf": 0.25, "Pm": 0.03, "Ge": 0.15}, "threshold_shift_V": -0.137, "largest_force_left_eV_per_angstrom": 0.599, "dopants": {"Ge": {"effective_coordination_number": 3.96, "oxygen_bond_angstrom": 1.754, "share_of_its_oxygens_on_Si": 0.36, "share_of_its_oxygens_on_Hf": 0.5}, "Pm": {"effective_coordination_number": 5.16, "oxygen_bond_angstrom": 2.352, "share_of_its_oxygens_on_Si": 0.5, "share_of_its_oxygens_on_Hf": 0.55}}, "Si_O_Si_bridges": 42, "oxygens_on_one_Si": 12, "O_O_bonds": 0}, "structure_from_the_learned_potentials": {"cell_angstrom": [10.5, 10.5, 29.0], "elements": "O O Si O O O O Si O O O Si O O O Si O Si Si O O O O O O O Si O Si Si O O O Si O O Si O Si O Si O O O O Si O O Si O Si O O O O Si O O Si O O Si Si O O Si Si O Si Si O O O O Hf O O O O O O O O O Hf Hf O Hf Hf O O Hf O Hf O O O Hf O Hf Hf O O O O O O Hf Hf O O O Hf Hf O O Hf O Hf O O Hf O O O Hf O O O O Hf Hf O Hf O O O Hf O O O O Hf Hf O Pm Ge O O O O O O Pm O O Pm O Ge O O Ge O O Ge Pm", "tags": "1000100110000110010010110010011010101111100110011111001110000100111100112212111222122212111221121121212122212211121212112222122111122211211121211111111111111111111111", "positions_angstrom": [[6.323, 9.13, 9.788], [10.329, 9.98, 5.388], [3.38, 1.358, 6.092], [6.757, 5.049, 8.285], [0.355, 9.255, 10.063], [6.169, 8.656, 5.588], [4.841, 9.188, 7.771], [3.322, 8.807, 12.197], [8.507, 3.17, 12.57], [3.032, 5.545, 5.163], [8.821, 7.913, 5.464], [7.364, 7.682, 6.132], [7.902, 3.769, 6.316], [8.507, 8.008, 10.282], [2.838, 2.379, 10.235], [0.332, 0.782, 6.207], [10.494, 8.426, 7.497], [3.982, 2.116, 9.149], [10.331, 9.633, 8.586], [9.469, 2.91, 8.313], [9.964, 2.536, 10.667], [4.723, 3.605, 8.913], [5.718, 6.503, 12.954], [4.866, 0.796, 9.611], [10.488, 4.592, 6.608], [1.016, 7.548, 5.198], [10.034, 3.75, 9.565], [3.54, 8.05, 5.826], [9.413, 3.357, 6.752], [6.603, 5.229, 12.443], [8.073, 0.763, 14.156], [0.295, 0.471, 7.81], [6.25, 4.118, 13.549], [10.304, 8.426, 5.866], [1.284, 1.045, 14.851], [1.853, 0.997, 5.771], [9.765, 8.623, 11.131], [6.069, 4.986, 10.91], [2.718, 0.624, 14.088], [7.849, 0.846, 11.496], [1.684, 6.197, 13.117], [9.912, 2.078, 5.884], [6.963, 6.157, 5.828], [7.293, 2.957, 10.04], [0.932, 4.465, 9.097], [3.625, 4.202, 5.93], [1.872, 6.428, 7.329], [2.421, 7.43, 12.294], [7.693, 8.717, 9.068], [3.842, 9.075, 10.625], [6.208, 4.118, 9.54], [9.541, 9.671, 12.331], [3.558, 1.579, 7.698], [3.666, 2.724, 5.24], [3.663, 0.023, 15.286], [4.861, 9.678, 9.411], [2.743, 4.981, 13.264], [4.324, 0.111, 5.624], [2.386, 6.914, 5.845], [5.187, 4.408, 6.297], [7.48, 7.823, 7.731], [9.582, 5.762, 11.739], [4.714, 9.126, 6.169], [2.556, 3.998, 7.153], [10.276, 7.237, 11.748], [8.137, 10.393, 12.821], [8.318, 2.367, 11.211], [2.446, 10.072, 12.844], [6.7, 4.818, 6.674], [1.29, 4.928, 7.565], [9.319, 5.022, 10.308], [8.705, 9.931, 8.695], [6.424, 5.717, 23.772], [1.174, 8.471, 22.012], [4.678, 5.89, 19.635], [1.166, 5.743, 21.82], [9.918, 9.828, 20.127], [6.581, 7.75, 15.347], [9.013, 5.94, 15.498], [4.678, 8.473, 22.0], [4.677, 0.498, 21.815], [6.425, 0.467, 23.768], [9.922, 7.106, 19.646], [2.922, 5.718, 23.766], [9.927, 9.591, 22.309], [8.172, 1.754, 23.405], [6.129, 2.376, 16.316], [8.173, 7.003, 23.402], [2.866, 3.266, 18.527], [1.162, 4.399, 18.344], [3.991, 1.582, 17.893], [4.674, 1.756, 23.399], [4.673, 3.221, 22.01], [4.537, 0.616, 19.724], [4.621, 4.303, 18.212], [9.924, 8.156, 23.837], [2.84, 1.878, 20.003], [8.162, 0.737, 19.653], [6.422, 8.158, 23.824], [6.486, 8.482, 18.676], [4.674, 7.008, 23.394], [6.547, 7.111, 20.124], [6.422, 2.908, 23.833], [2.83, 6.943, 19.349], [1.17, 3.218, 22.009], [9.921, 5.714, 23.772], [8.18, 8.468, 22.012], [9.929, 8.623, 18.218], [9.919, 4.338, 22.302], [9.921, 2.906, 23.83], [9.876, 4.566, 20.185], [8.334, 4.556, 18.196], [8.21, 5.902, 19.73], [2.921, 4.339, 22.302], [9.982, 1.811, 19.88], [2.927, 8.157, 23.823], [1.201, 0.484, 19.674], [9.927, 0.465, 23.781], [9.918, 3.231, 18.46], [2.972, 9.842, 20.146], [2.922, 2.907, 23.829], [2.927, 9.59, 22.298], [8.18, 0.492, 21.824], [4.675, 5.743, 21.816], [9.731, 8.578, 16.148], [1.172, 1.754, 23.401], [2.928, 0.466, 23.766], [2.951, 4.591, 20.183], [4.512, 8.78, 13.316], [3.559, 6.549, 15.776], [6.596, 3.429, 18.174], [6.424, 4.339, 22.304], [8.171, 3.214, 22.009], [1.171, 7.005, 23.401], [8.239, 2.072, 18.066], [1.162, 1.829, 17.934], [8.171, 5.742, 21.82], [1.159, 5.918, 19.659], [6.356, 9.878, 20.193], [0.724, 6.926, 17.394], [1.17, 0.496, 21.82], [6.47, 4.578, 20.022], [6.431, 9.59, 22.298], [5.012, 0.784, 16.504], [6.568, 4.958, 16.326], [8.063, 2.992, 14.778], [6.051, 8.04, 13.664], [1.123, 9.623, 18.16], [3.288, 2.006, 13.5], [5.065, 7.172, 18.098], [10.156, 3.043, 16.208], [5.131, 9.854, 17.884], [7.901, 7.151, 17.824], [3.041, 8.051, 17.212], [8.16, 5.802, 12.5], [1.005, 6.829, 14.455], [1.886, 3.039, 12.057], [8.141, 9.733, 18.276], [7.462, 6.437, 16.225], [0.455, 5.137, 12.453], [7.138, 9.107, 12.87], [10.405, 7.023, 15.793], [6.231, 1.846, 19.488], [2.646, 3.222, 16.278], [1.201, 2.239, 16.159], [4.318, 4.663, 15.116]]}, "structure_after_r2SCAN": {"cell_angstrom": [10.5, 10.5, 29.0], "elements": "O O Si O O O O Si O O O Si O O O Si O Si Si O O O O O O O Si O Si Si O O O Si O O Si O Si O Si O O O O Si O O Si O Si O O O O Si O O Si O O Si Si O O Si Si O Si Si O O O O Hf O O O O O O O O O Hf Hf O Hf Hf O O Hf O Hf O O O Hf O Hf Hf O O O O O O Hf Hf O O O Hf Hf O O Hf O Hf O O Hf O O O Hf O O O O Hf Hf O Hf O O O Hf O O O O Hf Hf O Pm Ge O O O O O O Pm O O Pm O Ge O O Ge O O Ge Pm", "tags": "1000100110000110010010110010011010101111100110011111001110000100111100112212111222122212111221121121212122212211121212112222122111122211211121211111111111111111111111", "positions_angstrom": [[6.321, 9.165, 9.759], [10.329, 9.98, 5.388], [3.38, 1.358, 6.092], [6.757, 5.049, 8.285], [0.332, 9.255, 10.07], [6.169, 8.656, 5.588], [4.841, 9.188, 7.771], [3.165, 8.764, 11.871], [8.528, 3.188, 12.462], [3.032, 5.545, 5.163], [8.821, 7.913, 5.464], [7.364, 7.682, 6.132], [7.902, 3.769, 6.316], [8.491, 7.977, 10.236], [2.836, 2.356, 10.247], [0.332, 0.782, 6.207], [10.494, 8.426, 7.497], [3.98, 2.128, 9.151], [10.331, 9.633, 8.586], [9.469, 2.91, 8.313], [10.024, 2.547, 10.637], [4.723, 3.605, 8.913], [5.631, 6.512, 12.887], [4.898, 0.829, 9.592], [10.488, 4.592, 6.608], [1.016, 7.548, 5.198], [10.072, 3.751, 9.536], [3.54, 8.05, 5.826], [9.413, 3.357, 6.752], [6.516, 5.271, 12.276], [7.815, 0.697, 13.976], [0.295, 0.471, 7.81], [6.117, 4.079, 13.252], [10.304, 8.426, 5.866], [1.018, 1.368, 14.011], [1.853, 0.997, 5.771], [9.743, 8.558, 11.101], [5.985, 5.11, 10.758], [2.384, 0.397, 13.752], [7.947, 0.835, 11.328], [1.672, 6.108, 12.739], [9.912, 2.078, 5.884], [6.963, 6.157, 5.828], [7.272, 2.981, 10.016], [0.956, 4.484, 9.093], [3.625, 4.202, 5.93], [1.872, 6.428, 7.329], [2.409, 7.318, 11.893], [7.684, 8.73, 9.051], [3.742, 9.077, 10.369], [6.193, 4.123, 9.502], [9.43, 9.537, 12.338], [3.558, 1.579, 7.698], [3.666, 2.724, 5.24], [2.846, -0.281, 15.134], [4.874, 9.722, 9.343], [2.759, 4.899, 12.865], [4.324, 0.111, 5.624], [2.386, 6.914, 5.845], [5.187, 4.408, 6.297], [7.48, 7.823, 7.731], [9.514, 5.681, 11.615], [4.714, 9.126, 6.169], [2.556, 3.998, 7.153], [10.272, 7.134, 11.636], [8.028, 10.356, 12.646], [8.355, 2.375, 11.122], [2.143, 9.947, 12.45], [6.7, 4.818, 6.674], [1.29, 4.928, 7.565], [9.243, 5.008, 10.162], [8.706, 9.933, 8.677], [6.214, 5.934, 22.987], [0.964, 8.688, 21.226], [4.465, 6.17, 18.885], [0.956, 5.961, 21.035], [9.71, 10.068, 19.361], [6.518, 8.018, 15.014], [8.926, 6.088, 14.956], [4.468, 8.69, 21.215], [4.466, 0.715, 21.03], [6.214, 0.684, 22.982], [9.729, 7.355, 18.991], [2.712, 5.936, 22.981], [9.717, 9.808, 21.524], [7.962, 1.971, 22.619], [5.729, 2.597, 15.688], [7.963, 7.22, 22.617], [2.642, 3.492, 17.81], [0.949, 4.603, 17.565], [3.69, 1.788, 17.18], [4.464, 1.973, 22.613], [4.463, 3.439, 21.224], [4.345, 0.82, 18.923], [4.374, 4.558, 17.408], [9.714, 8.373, 23.051], [2.616, 2.113, 19.288], [7.938, 0.973, 18.857], [6.212, 8.376, 23.038], [6.281, 8.754, 17.802], [4.464, 7.225, 22.608], [6.336, 7.371, 19.311], [6.212, 3.126, 23.048], [2.64, 7.188, 18.67], [0.96, 3.436, 21.224], [9.711, 5.931, 22.987], [7.97, 8.685, 21.226], [9.741, 8.852, 17.541], [9.709, 4.555, 21.517], [9.71, 3.124, 23.044], [9.704, 4.801, 19.418], [8.113, 4.781, 17.52], [8.006, 6.174, 19.002], [2.71, 4.556, 21.517], [9.734, 2.037, 19.096], [2.717, 8.375, 23.038], [1.011, 0.71, 18.907], [9.717, 0.683, 22.996], [9.692, 3.484, 17.729], [2.795, 10.067, 19.347], [2.711, 3.125, 23.044], [2.717, 9.808, 21.513], [7.969, 0.71, 21.039], [4.465, 5.96, 21.031], [9.672, 8.741, 15.449], [0.962, 1.972, 22.616], [2.718, 0.684, 22.98], [2.744, 4.82, 19.409], [4.327, 8.887, 13.018], [3.485, 6.841, 15.061], [6.346, 3.664, 17.498], [6.214, 4.557, 21.518], [7.96, 3.432, 21.224], [0.961, 7.222, 22.615], [7.999, 2.323, 17.231], [0.947, 2.033, 17.18], [7.961, 5.96, 21.035], [0.956, 6.154, 18.876], [6.122, 10.084, 19.364], [0.607, 7.125, 16.833], [0.959, 0.713, 21.035], [6.22, 4.82, 19.276], [6.22, 9.808, 21.513], [4.463, 1.085, 15.59], [6.423, 5.172, 15.752], [7.791, 2.886, 14.504], [5.861, 8.148, 13.374], [0.944, 9.823, 17.451], [3.505, 1.561, 13.512], [4.822, 7.47, 17.366], [9.933, 3.287, 15.492], [4.999, 10.184, 16.942], [7.822, 7.392, 17.187], [2.836, 8.274, 16.542], [8.071, 5.83, 12.324], [1.024, 6.764, 14.063], [1.91, 2.932, 12.084], [7.978, 9.983, 17.495], [7.393, 6.589, 15.654], [0.431, 4.993, 12.206], [6.927, 9.163, 12.489], [10.31, 7.158, 15.222], [6.043, 2.082, 18.794], [2.447, 3.408, 15.503], [0.965, 2.484, 15.443], [4.275, 4.879, 14.769]]}, "notes_on_the_results": {"known_limit": "Where our DFT code holds a lanthanide's 4f shell in the core, it uses pslibrary's PAW files with an added f projector. That projector was set by agreement with VASP, so a repeat in VASP isn't wholly independent. "}, "run_times": ["melt and quench of 2 cells with the learned potential PET-MAD, 64 runs (166 atoms): 2,229 to 7,440 s each on 4 vCPUs (AMD EPYC, Intel Xeon).", "r²SCAN relaxation in our DFT code, 127 runs (166 atoms): 146 to 2,264 s each on 16 vCPUs (AMD EPYC, Intel Xeon).", "HSE06 single point in our DFT code, 4 runs (166 atoms): 524 to 1,050 s each on 16 vCPUs (AMD EPYC, Intel Xeon)."]}